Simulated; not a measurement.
{"formula": "Cd8Te7Se", "space_group": "F-43m", "property": "Raman spectrum", "method": {"name": "harmonic modes at Γ, from force constants by displacements in r²SCAN+rVV10, and Born charges and Raman tensors by perturbation theory in r²SCAN, with Placzek's formula for a powder's areas at 532 nm and 300 K, off resonance", "program": "The DFT code, with our own scripts for the modes, their symmetries and their areas", "known_error": "In our tests on 40 insulators, half of 110 measured Raman lines were met within 1.4%, and nine in ten within 7%; the line of largest area was the one that is measured strongest in 8 of 10 crystals (whose spectra we took from memory), and no efficiency was set against a measured one."}, "notes": ["Strongest means of largest area. Widths aren't calculated, and a narrow line may stand taller.", "Only a few kinds of bond are examined in naming a mode's motion, so it may also stretch others.", "The values leave out spin–orbit coupling.", "The remaining notes are on the crystal's structure and ground state.", "Without spin–orbit coupling, a narrow gap in r²SCAN+rVV10 of a compound of Sb, Te, Hg or Tl can be too wide as well as too narrow.", "With spin–orbit coupling a gap in r²SCAN+rVV10 is usually too narrow, so it needn't be nearer the real one than the gap without."], "caution": "Some of these results are doubtful; see the notes after them.", "values": {"lines_allowed_by_symmetry": 14, "strongest_line_cm-1": 107, "strongest_line_percent_of_area": 32, "strongest_line_efficiency_1e-9_per_cm_per_sr": 170, "total_efficiency_1e-9_per_cm_per_sr": 530, "lines": [{"frequency_cm-1": 27, "symmetry": "T2", "area_percent_of_strongest": null, "kinetic_energy_and_motion": "Cd 56%, Te 40%"}, {"frequency_cm-1": 27, "symmetry": "E", "area_percent_of_strongest": null, "kinetic_energy_and_motion": "Cd 52%, Te 48%"}, {"frequency_cm-1": 34, "symmetry": "T2", "area_percent_of_strongest": null, "kinetic_energy_and_motion": "Cd 65%, Te 24%"}, {"frequency_cm-1": 107, "symmetry": "A1", "area_percent_of_strongest": 100, "kinetic_energy_and_motion": "Cd 60%, Te 40%"}, {"frequency_cm-1": 110, "symmetry": "T2", "area_percent_of_strongest": 3, "kinetic_energy_and_motion": "Cd 69%, Te 28%"}, {"frequency_cm-1": 130, "symmetry": "E", "area_percent_of_strongest": 2, "kinetic_energy_and_motion": "Cd 97%"}, {"frequency_cm-1": 131, "symmetry": "A1", "area_percent_of_strongest": 71, "kinetic_energy_and_motion": "Cd 100%"}, {"frequency_cm-1": 134, "symmetry": "T2", "area_percent_of_strongest": "<1", "kinetic_energy_and_motion": "Te 91%"}, {"frequency_cm-1": 141, "symmetry": "T2", "area_percent_of_strongest": 53, "kinetic_energy_and_motion": "Te 53%, Cd 47%; stretches Cd–Te"}, {"frequency_cm-1": 147, "symmetry": "E", "area_percent_of_strongest": 2, "kinetic_energy_and_motion": "Cd 50%, Te 50%; stretches Cd–Te"}, {"frequency_cm-1": 148, "symmetry": "T2", "area_percent_of_strongest": 10, "kinetic_energy_and_motion": "Te 54%, Cd 46%; stretches Cd–Te"}, {"frequency_cm-1": 148, "symmetry": "A1", "area_percent_of_strongest": 19, "kinetic_energy_and_motion": "Te 60%, Cd 40%; stretches Cd–Te"}, {"frequency_cm-1": 152, "symmetry": "T2", "area_percent_of_strongest": 6, "kinetic_energy_and_motion": "Te 59%, Cd 40%; stretches Cd–Te"}, {"frequency_cm-1": 162, "symmetry": "T2", "area_percent_of_strongest": 42, "kinetic_energy_and_motion": "Se 72%, Cd 25%; stretches Cd–Se"}], "optical_modes_by_where_symmetry_allows_them": {"Raman": "3A1 + 3E", "Raman and infrared": "8T2", "neither Raman nor infrared": "4T1"}, "mean_electronic_permittivity": 7.42}, "structure": {"cell": {"a": 12.931}, "sites": [["Cd", "16e", 0.1254, 0.1254, 0.1254], ["Cd", "16e", 0.6201, 0.6201, 0.6201], ["Te", "4a", 0, 0, 0], ["Te", "24g", 0.5011, 0.25, 0.25], ["Se", "4b", 0.5, 0.5, 0.5]], "relaxed_in": "r²SCAN+rVV10", "starting_structure": "an ordered model of a disordered alloy, made by putting other elements into a structure from the Materials Project or the Crystallography Open Database and relaxing it with the learned potential PET-OMat"}, "ground_state": {"method": "r²SCAN+rVV10", "program": "dft", "energy_above_hull_meV_per_atom": 7, "magnetic_order": "none"}, "notes_on_the_results": {"notes": ["Its lines under 50 cm⁻¹ aren't counted among the strongest, in the shares or in the efficiencies. They lie close to the laser's own line, and their areas go nearly as the inverse square of an unsure frequency. As calculated, and in percent of the strongest line above 50 cm⁻¹, those areas are under 1 at 27, 15 at 27 and 17 at 34 cm⁻¹.", "The line at 131 cm⁻¹ is 71% as strong as the strongest, so the calculation's error could make them change places.", "In the vibration at 107 cm⁻¹, with the largest move of an atom taken as 0.1 Å, the first-order changes of length include +0.10 Å for Cd–Se (2.69 Å long) and −0.10 to +0.01 Å for Cd–Te (2.81 to 2.83 Å long, and changing most at 2.81).", "With a least direct gap of only 0.98 eV in r²SCAN+rVV10, the Raman strengths are rough, and in our test a gap of 1.2 eV gave ZnO the wrong strongest line. They grow fast as a gap narrows, so any error in the gap shows in them, and a laser of 2.33 eV that is near the real gap, or above it, gives other strengths, by resonance.", "Polar modes are given at their transverse frequencies, with only the Raman area that is scattered within about 15 cm⁻¹ of those. Their longitudinal and oblique waves scatter at other frequencies, up to 174 cm⁻¹, and are left out of the lines, the total and the shares.", "A separate calculation of its harmonic spectrum, by frozen waves, found no imaginary mode at its own wavevectors.", "The remaining notes are on the crystal's structure and ground state.", "The ground state's band edges weren't searched for again with spin–orbit coupling, so its gap with that may be too wide."]}, "run_times": {"this_property": ["r²SCAN+rVV10 finite-difference Γ-point phonons with their ground state (16 atoms, 4×4×4 k-mesh): 2.1 min on 16 vCPUs (AMD EPYC).", "r²SCAN DFPT permittivity and Born charges with their ground state (16 atoms, 4×4×4 k-mesh, 6×6×6 k-mesh for the density and further k-points of its own for the field's response): 2.7 min on 16 vCPUs (AMD EPYC).", "r²SCAN DFPT Raman tensors and χ⁽²⁾ with their ground state (16 atoms, 3×3×3 k-mesh, 6×6×6 k-mesh for the density and further k-points of its own for the field's response): 16 min on 16 vCPUs (AMD EPYC).", "Together these used 5.4 vCPU-hours."]}}